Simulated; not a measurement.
{"formula": "La2NiPuO8", "space_group": "P-1", "property": "magnetic ground state among collinear orders", "method": {"name": "r²SCAN+U (U = 2.4 eV on Ni)", "program": "dft", "known_error": "On oxides and halides with a U in our tests, it told rightly whether a magnet has a net moment or is an antiferromagnet in 158 of 184, missed measured ordered moments by 0.3 μB on average, and gave an order to 10 of 11 that really have none."}, "notes": ["The moments are spins alone, and a site's is that within a sphere whose radius is about 0.4 of its atom's shortest bond.", "A label such as O1 counts that element's sites, in the structure's order.", "The values with spin–orbit coupling rest on a further run, with no atom moved and the spins started along c. All the others leave it out. A small change in an actinide's spin doesn't show that the coupling matters little.", "A partly filled 5f shell has several states in r²SCAN, and a calculation can end in one that is up to 0.1 eV per atom above the lowest, with another gap and another ranking of the magnetic orders.", "The moments on plutonium are the spins alone, without the orbital moment, which opposes the spin and is usually as large or larger. The real moments on plutonium, and their order, may be quite different, or they may vanish.", "r²SCAN puts the filled 5f levels of plutonium too high and the empty ones too low, so the real gap may be much wider than r²SCAN's, as it was by 1.5 to 2 eV in our tests of three dioxides."], "caution": "Some of these results are doubtful; see the notes after them.", "structure": {"cell": {"a": 4.399, "b": 5.301, "c": 7.568, "alpha": 79.09, "beta": 84.45, "gamma": 79.71}, "sites": [["La", "2i", 0.4519, 0.4294, 0.7707], ["Ni", "1a", 0, 0, 0], ["Pu", "1b", 0, 0, 0.5], ["O", "2i", 0.0256, 0.1731, 0.7576], ["O", "2i", 0.1009, 0.2794, 0.3299], ["O", "2i", 0.3162, 0.7525, 0.9565], ["O", "2i", 0.4015, 0.7801, 0.4929]], "relaxed_in": "r²SCAN+U (U = 2.4 eV on Ni)", "starting_structure": "a calculated one from the Alexandria database"}, "values": {"magnetic_order": "ferromagnetic", "kind_of_order_is_decided_in_this_method": false, "net_moment_μB_per_formula_unit": 2.0, "magnetisation_T": 0.14, "site_moments_μB": {"Ni": 0.89, "Pu": 1.03, "O1": -0.07, "O2": -0.06, "O3": 0.05, "O4": -0.06}, "with_spin_orbit": {"sizes_of_spin_moments_μB": {"Ni": 0.89, "Pu": 0.93}, "net_spin_moment_μB_per_formula_unit": 1.94}, "without_it_on_the_same_k_points": {"sizes_of_spin_moments_μB": {"Ni": 0.89, "Pu": 1.03}, "net_spin_moment_μB_per_formula_unit": 2.0}, "list_of_orders": [{"order": "parallel spins", "energy_meV_per_magnetic_atom": 0}, {"order": "spins opposed in none of the Ni–Pu pairs at 3.78 Å, none of the Ni–Ni pairs at 4.40 Å and all at 5.30 Å", "energy_meV_per_magnetic_atom": 0.2}, {"order": "spins opposed in all of the Ni–Pu pairs at 3.78 Å, none of the Ni–Ni pairs at 4.40 Å and all at 5.30 Å", "energy_meV_per_magnetic_atom": 0.4}, {"order": "Ni opposed to Pu (spins opposed in all of the Ni–Pu pairs at 3.78 Å, none of the Ni–Ni pairs at 4.40 Å and none at 5.30 Å)", "energy_meV_per_magnetic_atom": 0.7}]}, "ground_state": {"method": "r²SCAN+U", "program": "dft", "energy_above_hull_meV_per_atom": 130}, "notes_on_the_results": {"notes": ["By their coarse meshes of k-points, the list's energies can be several meV off.", "The lowest orders that were compared lie within 1 meV per magnetic atom of each other, so in this method the crystal would order only below about 10 K, if at all, unless other pairs of spins couple more strongly.", "The magnetic order is undecided, since the lowest states are too close to rank with confidence. One of them has opposed spins and no net moment, and the values are for another.", "This is the lowest state found from 19 collinear starts. The list's distances and energies, per Ni or Pu atom, are from rougher runs with fewer k-points, on the structure relaxed from parallel spins. With the full k-points, and relaxed only where that promised a gain, the best other state lies 0.1 meV per Ni or Pu atom higher. The gap depends on the order: in r²SCAN+U and on the same k-points, another state, with opposed spins and no net moment, has a gap that is 0.14 eV wider. In the rougher runs, an opposed order at +0.4 meV per Ni or Pu atom has a gap in r²SCAN+U that is 0.26 eV wider than parallel spins'. The list leaves out further states, from +0.4 up.", "The electrons with a U may settle in several states, and this is the lowest that a search found in this cell."]}}